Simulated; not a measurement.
{"formula": "K2Cd(N3)4", "space_group": "C2/m", "property": "effective masses", "method": {"name": "r²SCAN without spin–orbit coupling or phonons, as the bare bands' conductivity masses, averaged over each edge's carriers at 300 K", "program": "The DFT code and BoltzTraP2 26.3.1"}, "notes": ["A carrier's mass is the harmonic mean over directions.", "The distance to the next band is the least at one k-point, among the states within 0.1 eV of the edge.", "Coordinates of k are in the reciprocal axes of the conventional cell.", "The remaining notes are on the crystal's structure and ground state.", "r²SCAN makes azides too stable beside N₂. So an azide can seem stable though the real one would release energy by giving off N₂.", "The gap in r²SCAN is typically 20 to 30% too narrow, by our tests."], "caution": "Some of these results are doubtful; see the notes after them.", "values": {"electron_mass_mₑ": 4.7, "electron_masses_by_direction_mₑ": {"along b": 2.0, "at 15° from the normal to the ab plane": 9.7, "at 15° from a": 23}, "electron_density_of_states_mass_mₑ": 6.9, "effective_density_of_conduction_states_at_300_K_per_cm3": 4.5e+20, "conduction_bottom_at": "near k = (0, 0.49, 0)", "distance_to_the_next_conduction_band_eV": 1.21, "hole_mass_mₑ": 2.9, "hole_masses_by_direction_mₑ": {"at 2° from c": 1.3, "at 2° from the normal to the bc plane": 6.7, "along b": 9.3}, "hole_density_of_states_mass_mₑ": 5.4, "effective_density_of_valence_states_at_300_K_per_cm3": 3.2e+20, "valence_top_at": "near k = (1, 0.32, 0)", "distance_to_the_next_valence_band_eV": 0.09}, "structure": {"cell": {"a": 14.357, "b": 3.804, "c": 8.775, "beta": 93.16}, "sites": [["K", "4i", 0.346, 0, 0.3263], ["Cd", "2a", 0, 0, 0], ["N", "4i", 0.0022, 0, 0.7345], ["N", "4i", 0.0676, 0, 0.3447], ["N", "4i", 0.1347, 0, 0.4255], ["N", "4i", 0.2541, 0, 0.851], ["N", "4i", 0.3256, 0, 0.9178], ["N", "4i", 0.3987, 0, 0.9894]], "relaxed_in": "r²SCAN", "starting_structure": "a calculated one from the Materials Project"}, "ground_state": {"method": "r²SCAN", "program": "dft", "energy_above_hull_meV_per_atom": 208, "magnetic_order": "none"}, "notes_on_the_results": {"on_the_method": {"known_error": "We have no test on bands as narrow as its electrons', whose masses depend strongly on the functional, and whose real carriers often hop as small polarons, while in our tests the holes' masses of nine semiconductors were 13% off HSE06's."}}, "run_times": {"this_property": ["r²SCAN single point with band energies, 5 runs (15 atoms, 40 k-points): from 7 s (bands at 110 k-points) to 17 s (bands at 320 k-points) on 16 vCPUs (AMD EPYC), summing to 57 s.", "r²SCAN single point with band energies (15 atoms, 40 k-points, bands at 2 k-points): 9 s on 4 vCPUs (AMD EPYC).", "BoltzTraP2, band interpolation and Boltzmann transport (15 atoms, 6 bands, 438 irreducible k-points): 7 s on 4 vCPUs (AMD EPYC).", "Together these used 16 vCPU-minutes."]}}